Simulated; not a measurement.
{"formula": "CrCo5Pt6", "space_group": "Immm", "property": "relaxed structure and formation energy", "method": {"name": "r²SCAN", "program": "our DFT code", "known_error": "On magnetic metals in our tests, it missed measured formation enthalpies by 0.08 eV per atom and volumes by 2% on average. Its competing phases and elements may have used any of our builds. Put on one zero, their energies agreed within 0.13 meV per atom in nine of ten, but about one magnetic run in fifty ended in another state."}, "notes": ["A learned potential took the relaxation's first steps, and DFT finished it. No distortion of lower symmetry was looked for, except any that an order of spins or orbitals brings, so the crystal may be unstable against one.", "The values with spin–orbit coupling rest on a further run, with no atom moved and the spins started along c. All the others leave it out. In our tests on six compounds, our DFT code and VASP differed by 0.01 eV per atom on average in the coupling's effect on the formation energy.", "The hull is built from a list of measured and predicted phases of these elements, in the same method. Most of those were relaxed by a learned potential and then loosely by DFT, which in a few left the potential's cell as it was.", "In our tests the cohesive energies of 22 transition metals missed by 0.4 eV per atom on average, and a compound carries its elements' errors in proportion.", "The states at the Fermi level are averaged over about 0.1 eV.", "A label such as Co1 counts that element's sites, in the structure's order.", "The formation energy is relative to antiferromagnetic bcc Cr, ferromagnetic fcc Co (lower in r²SCAN than its usual form) and fcc Pt.", "Our list of phases has no other structure of this formula, so none was compared.", "r²SCAN puts the magnetic metals Cr, Fe and Co too low in energy beside many of their compounds, so one that has been made can seem unstable, most of all where that element is among its competing phases. In our tests, the formation energies of CoSb, Co₂P, Zr₂Co, HfCo₂, FeGe, FeSi and Cr₃Si lay about 0.1 to 0.2 eV per atom above measured ones, but those of Pt's alloys with Cr or Fe (CrPt₃, FePt, FePt₃ and Fe₃Pt) lay about as far below.", "r²SCAN can give a metal moments that are too large, or that the real one lacks, and can choose the wrong order."], "structure": {"cell": {"a": 3.808, "b": 7.479, "c": 11.436}, "sites": [["Cr", "2a", 0, 0, 0], ["Co", "2d", 0.5, 0, 0.5], ["Co", "4i", 0, 0, 0.3339], ["Co", "4j", 0.5, 0, 0.1706], ["Pt", "4h", 0, 0.2493, 0.5], ["Pt", "8l", 0, 0.2496, 0.1672]], "relaxed_in": "r²SCAN", "before_relaxation": {"source": "a calculated one from the Alexandria database", "space_group": "Immm", "cell": {"a": 3.816, "b": 7.481, "c": 11.475}, "sites": [["Cr", "2a", 0, 0, 0], ["Co", "2d", 0.5, 0, 0.5], ["Co", "4i", 0, 0, 0.333], ["Co", "4j", 0.5, 0, 0.1718], ["Pt", "4h", 0, 0.2511, 0.5], ["Pt", "8l", 0, 0.2485, 0.1665]]}}, "values": {"formation_energy_eV_per_atom": -0.184, "energy_above_hull_meV_per_atom": 19, "cohesive_energy_eV_per_atom": 5.28, "band_gap_eV": 0.0, "states_at_fermi_level_per_eV_per_atom": 0.68, "unenhanced_sommerfeld_coefficient_mJ_per_K2_per_mol_of_atoms": 1.61, "density_g_per_cm3": 15.47, "volume_Å3_per_atom": 13.57, "magnetic_order": "ferrimagnetic", "kind_of_order_is_decided_in_this_method": true, "net_moment_μB_per_formula_unit": 8.78, "formation_energy_with_spin_orbit_eV_per_atom": -0.172, "band_gap_with_spin_orbit_eV": 0.0, "states_at_fermi_level_with_spin_orbit_per_eV_per_atom": 0.68, "dimensions_of_bonding": 3, "is_polar": false, "nearest_neighbours_Å": {"Co–Pt": 2.64, "Cr–Pt": 2.67}, "neighbours": {"Cr": "8 Pt at 2.67 Å and 4 Co at 2.73 Å [cuboctahedron]", "Co1": "8 Pt (4 at 2.67 and 4 at 2.68 Å) and 4 Co at 2.69 Å [cuboctahedron]", "Co2": "8 Pt (2 at 2.66 and 6 at 2.67 Å) and 4 Co (2 at 2.67 and 2 at 2.69 Å) [cuboctahedron]", "Co3": "8 Pt (2 at 2.64, 4 at 2.67 and 2 at 2.71 Å), 2 Co at 2.67 Å and 2 Cr at 2.73 Å [cuboctahedron]", "Pt1": "6 Co (2 at 2.66, 2 at 2.67 and 2 at 2.71 Å), 2 Cr at 2.67 Å and 4 Pt at 2.70 Å [cuboctahedron]", "Pt2": "7 Co (1 at 2.64, 5 at 2.67 and 1 at 2.68 Å), 1 Cr at 2.67 Å and 4 Pt (2 at 2.69 and 2 at 2.70 Å) [cuboctahedron]"}, "shortest_distances_of_other_pairs_Å": {"Cr–Cr": 3.81}, "lowest_mixture_of_other_formulas": [{"formula": "Co3Pt", "space_group": "P6_3/mmc", "share_of_atoms": 0.4, "formation_energy_eV_per_atom": -0.117, "structure_is_from": "the Materials Project"}, {"formula": "CoPt2", "space_group": "I4/mmm", "share_of_atoms": 0.35, "formation_energy_eV_per_atom": -0.152, "structure_is_from": "Alexandria"}, {"formula": "CrPt2", "space_group": "I4/mmm", "share_of_atoms": 0.25, "formation_energy_eV_per_atom": -0.413, "structure_is_from": "our own calculations"}], "energy_above_that_mixture_meV_per_atom": 19}, "run_times": {"relaxation_and_ground_state": ["The learned potential PET-OMat, first guess at the structure, which DFT may not use (12 atoms): 7 s on 4 vCPUs (Intel Xeon).", "Our DFT code, r²SCAN single point, 2 runs (12 atoms): 23 s (288 k-points, light settings) and 46 s (72 k-points, spin-polarised) on 4 vCPUs (Intel Xeon).", "Our DFT code, r²SCAN single point, 45 runs (spin-polarised): from 14 s (12 atoms, 288 k-points, light settings) to 8.1 min (24 atoms, 216 k-points, light settings) on 16 vCPUs, summing to 57 min.", "Our DFT code, r²SCAN relaxation, 4 runs (spin-polarised): from 55 s (24 atoms, 120 k-points, 6 steps) to 2.4 min (24 atoms, 135 k-points, 6 steps) on 16 vCPUs (Intel Xeon), summing to 6.0 min.", "Our DFT code, r²SCAN single point with band energies (12 atoms, 540 k-points, bands at 192 k-points, spin-polarised): 74 s on 16 vCPUs (Intel Xeon).", "Our DFT code, r²SCAN single point with density of states (12 atoms, 135 k-points, 1,080-point k-mesh for the density of states, spin-polarised): 35 s on 16 vCPUs (Intel Xeon).", "Our DFT code, r²SCAN+SOC single point with density of states (12 atoms, 135 k-points, 1,080-point k-mesh for the density of states): 1.8 min on 16 vCPUs (Intel Xeon).", "Together these used 18 vCPU-hours."]}}